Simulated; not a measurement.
{"title": "On bare bixbyite Sc₂O₃(111), one Sc atom takes 3 CH₃COO", "sort": "removal by an acid", "process": "A model of a step in thermal atomic layer etching. Materials and reagents are varied systematically, so this pair needn't be a known or workable etch.", "surface": "bare bixbyite Sc₂O₃(111). The reacting atom is one of the top Sc atoms, chosen for its low coordination. It starts with 5 O as neighbours.", "notation": "Each energy is that of its equation's right side less the left, so it's negative where energy is released. What isn't in square brackets is a gas.", "series": [{"series": "On oxides, a metal atom takes 3 CH₃COO", "what_changes": "the surface", "here": "bare bixbyite Sc₂O₃(111)"}, {"series": "On the (111) face of a bixbyite oxide, a metal atom takes 3 CH₃COO", "what_changes": "the compound", "here": "Sc₂O₃"}, {"series": "On bare bixbyite Sc₂O₃(111), one Sc atom takes 3 of an anionic ligand", "what_changes": "the ligand", "here": "CH₃COO"}, {"series": "On bare bixbyite Sc₂O₃(111), one Sc atom takes one CH₃COO after another", "what_changes": "their number", "here": 3}, {"series": "On oxides, a metal atom takes as many CH₃COO as its valence", "what_changes": "the surface", "here": "bare bixbyite Sc₂O₃(111)"}], "method": {"slab": "The slab was cut from the crystal, at r²SCAN+rVV10's lattice, as a stoichiometric and nonpolar one whose ending the learned potential PET-MAD chose. Both its sides were relaxed in r²SCAN+rVV10 before its lowest atoms were held. For this record DFT relaxed all but the 34 held atoms of the slab's 120 (Sc₄₈O₇₂), in a periodic cell of 13.88 by 13.88 Å at 60° (1.67 nm²) that is 27.5 Å high.", "dft": "Plane-wave PAW DFT in our DFT code, with a cutoff of 570 eV (around which the plane waves fade out), the Γ point alone, Gaussian smearing of 0.02 eV and a dipole correction. Each gas is one molecule in a box, at the same cutoff. Structures were converged on r²SCAN+rVV10's own forces, to 0.03 eV/Å unless a doubt says otherwise, by our optimiser, in which a learned potential only chooses the next point. Each energy is then a single point with a search for lower electronic states, magnetic ones included. The values in HSE06-D3(BJ), rev-vdW-DF2, RPBE and ωB97M-V are such single points on r²SCAN+rVV10's structures, and not those methods' own minima or saddles. RPBE has no dispersion term, so can put a state that dispersion binds, as it does a large adsorbed molecule, far too high.", "search": "Each changed surface was searched with the potential PET-MAD-S 1.6, learned from r²SCAN without spin, with D3(BJ) added, in 480 to 1008 relaxations from random starts, short hot dynamics, ligands placed anew, hops of anions and hops of protons. Only forms in which every ligand is whole and bonded to the reacting atom, and no other metal atom has moved by over 1.6 Å, were counted. Those counts include a deeper search, from new starts and with more moves of anions, for the surface with 2 CH₃COO on its Sc atom and 2 H on its O atoms, the surface with 3 CH₃COO on its Sc atom and 3 H on its O atoms and the surface without its Sc atom and with 3 H in its place. The vacancy was also searched without the limit on moves, which gained 0.1 eV at most. Molecules' shapes and spins were searched with the learned potential OrbMol-v2. DFT relaxed the lowest one or few of each, and its own lowest is given. A lower form may exist.", "crystal": "The bulk crystal is Sc₂O₃ in the space group Ia-3, relaxed in r²SCAN+rVV10, with a 3×3×3 mesh of k-points."}, "known_errors": ["This sort missed our check against whether acetylacetone etches oxide powders continuously, a little or not at all, which tests only an order. Over 9 cases, the energy of an atom's whole removal from one flat face in r²SCAN+rVV10 put 7 of 20 like pairs (35%) in the measured order, where the mark was 75% and chance gives 50%. So these energies alone don't tell which oxides an acid etches. No other acid was tested. Split afterwards, 4 of 6 pairs of one valence were right, but only 3 of the other 14. The likely reason is that these energies lack the entropy of the gas that is used up, and so favour a metal that takes more ligands.", "A search with twice the effort and another seed led DFT to a form of one of the changed surfaces over 0.1 eV lower in 11 of 46 repeated cases (by up to 1.33 eV). Those repeats were made without any deeper search. On halides, slabs with 1.5 to 2.1 times the atoms changed 12 cases' energies by 0.076 eV on average (2.1% of their mean size), and by at most 0.22. VASP, on the same structures and where it found the same total moments, changed 26 cases' energies by 0.035 eV on average (1.3% of their mean size), and by at most 0.18. A finer k-mesh changed 24 cases' energies by 0.007 eV on average (0.2% of their mean size), and by at most 0.08.", "With two or more ligands on the atom, one search alone can miss a far lower form. ", "Molecules and crystals passed our check of the changes between like cases, against measured or tabulated enthalpies, which include the vibrations that these energies lack. r²SCAN+rVV10's mean errors, with their shares of the enthalpies' mean size, were 0.17 eV (5%) for 19 sublimations of halides, 0.10 eV (9%) for 13 gaseous dimers and adducts, 0.31 eV (33%) for 9 gas reactions that each exchange two to four F for Cl (half of it from InF₃ alone) and 0.33 eV (35%) for 4 reactions that form gaseous acetylacetonates. In the first two groups its values mostly lie above the enthalpies. On r²SCAN+rVV10's structures the four shares were 4, 8, 50 and 52% in HSE06-D3(BJ); 11, 10, 39 and 46% in rev-vdW-DF2; 43, 42, 41 and 53% in RPBE; 4, 5, 35 and 24% in ωB97M-V.", "Energies are electronic ones, extrapolated to no smearing, with no zero-point, thermal or entropy terms and no spin–orbit coupling. They hold for this slab and coverage, and the slab's size wasn't varied for this case.", "These are differences between minima. No barrier was calculated, nor any decomposition of the ligands, and each gas is the one written molecule, though some would condense or form larger ones."], "values": [{"quantity": "energy to take up the last ligand from its acid", "definition": "[the surface with 2 CH₃COO on its Sc atom and 2 H on its O atoms] + CH₃COOH → [the surface with 3 CH₃COO on its Sc atom and 3 H on its O atoms]", "eV": {"r²SCAN+rVV10": -1.97, "HSE06-D3(BJ)": -1.79, "rev-vdW-DF2": -1.65, "RPBE": -0.47, "ωB97M-V": -2.03}, "agreement": "The 4 methods with dispersion agree on the sign, and span 0.38 eV, or 19% of r²SCAN+rVV10's value. RPBE, without dispersion, has the same sign as r²SCAN+rVV10."}, {"quantity": "energy for the atom to leave with its ligands", "definition": "[the surface with 3 CH₃COO on its Sc atom and 3 H on its O atoms] → [the surface without its Sc atom and with 3 H in its place] + Sc(CH₃COO)₃", "eV": {"r²SCAN+rVV10": 5.72, "HSE06-D3(BJ)": 5.83, "rev-vdW-DF2": 4.99, "RPBE": 2.24, "ωB97M-V": 6.07}, "agreement": "The 4 methods with dispersion agree on the sign, and span 1.08 eV, or 19% of r²SCAN+rVV10's value. RPBE, without dispersion, has the same sign as r²SCAN+rVV10."}, {"quantity": "energy of the whole removal from this site", "definition": "[the starting surface] + 3 CH₃COOH → [the surface without its Sc atom and with 3 H in its place] + Sc(CH₃COO)₃", "eV": {"r²SCAN+rVV10": -0.81, "HSE06-D3(BJ)": -0.52, "rev-vdW-DF2": -0.65, "RPBE": -0.67, "ωB97M-V": -0.71}, "agreement": "The 4 methods with dispersion agree on the sign, and span 0.29 eV, or 36% of r²SCAN+rVV10's value. RPBE, without dispersion, has the same sign as r²SCAN+rVV10."}, {"quantity": "energy of the whole removal from the bulk crystal", "definition": "[one Sc atom's share of the bulk crystal] + 3 CH₃COOH → Sc(CH₃COO)₃ + 1.5 H₂O", "eV": {"r²SCAN+rVV10": 0.56, "HSE06-D3(BJ)": 0.81, "rev-vdW-DF2": 0.51, "RPBE": 0.01, "ωB97M-V": 0.62}, "agreement": "The 4 methods with dispersion agree on the sign, and span 0.30 eV, or 54% of r²SCAN+rVV10's value."}], "notes": ["In the search for the surface with 2 CH₃COO on its Sc atom and 2 H on its O atoms, the learned potential met a form 0.47 eV below its own lowest, in which a ligand was no longer bonded to the reacting atom, and which DFT didn't calculate. That form was passed over, so the state may be metastable.", "With 2 CH₃COO, 1 of the surface's own O has changed site. That state's energy includes this, on which the methods can differ much.", "In the search for the surface with 3 CH₃COO on its Sc atom and 3 H on its O atoms, the learned potential met a form 0.75 eV below its own lowest, in which a ligand was no longer bonded to the reacting atom, and which DFT didn't calculate. That form was passed over, so the state may be metastable.", "With 3 CH₃COO, 2 of the surface's own O have changed site. That state's energy includes this, on which the methods can differ much."], "states": {"about": "All of these are r²SCAN+rVV10's, unless a key names another method. An atom's number is its place in the cell, and a bonded neighbour is any atom within about 1.3 times the sum of the covalent radii. A slab's gap and edges are those of the whole thin slab at its k-points, surface states and underside included, so they aren't the material's own. Where a molecule has no bound empty level, its LUMO is a state of its box. The dipole is the whole cell's, and is positive where its positive end is on top. Numbers differ from state to state. Positions are those of the reacting atom, its ligands and their bonded neighbours, or of the atoms around a vacancy, with the vacuum along +z.", "each": [{"state": "the starting surface", "formula": "Sc₄₈O₇₂", "bonded_neighbours_Å": {"Sc23": "O100 2.03, O74 2.04, O104 2.08, O101 2.09, O83 2.23"}, "bonds_that_tie_it_to_the_surface_Å": {"Sc23": [2.03, 2.04, 2.08, 2.09, 2.23]}, "bader_charges_e": {"Sc23": 2.08}, "gap_eV": {"r²SCAN+rVV10": 4.13, "HSE06-D3(BJ)": 5.11}, "band_edges_from_the_vacuum_eV": {"r²SCAN+rVV10": {"highest_filled": -6.4, "lowest_empty": -2.27}, "HSE06-D3(BJ)": {"highest_filled": -7.08, "lowest_empty": -1.97}}, "dipole_e_Å": 0.0, "positions_Å": "Sc23 18.87 11.12 12.78; O74 19.23 11.01 10.78; O83 17.01 12.08 12.01; O100 17.41 9.79 13.26; O101 19.23 13.15 13.15; O104 20.63 10.08 13.15"}, {"state": "the surface with 2 CH₃COO on its Sc atom and 2 H on its O atoms", "formula": "Sc₄₈C₄H₈O₇₆", "other_starts_relaxed_by_dft_lie_higher_by_eV": [0.15, 0.16, 1.35, 1.45, 1.45], "bonded_neighbours_Å": {"Sc23": "O100 2.04, O83 2.06, O101 2.06, O74 2.11, O124 2.23, O130 2.33", "H128": "O104 0.96", "H129": "O99 0.96"}, "bonds_that_tie_it_to_the_surface_Å": {"Sc23": [2.04, 2.06, 2.06, 2.11]}, "ligands'_bonds_to_metal_atoms_Å": ["CH₃COO: O121–Sc27 2.15, O124–Sc23 2.23", "CH₃COO: O130–Sc23 2.33, O130–Sc43 2.31, O133–Sc37 2.24"], "rise_from_its_starting_place_Å": 0.1, "bader_charges_e": {"Sc23": 2.1, "O121": -1.31, "O124": -1.29, "O130": -1.34, "O133": -1.26, "sum over the ligands": -1.61}, "gap_eV": {"r²SCAN+rVV10": 4.0, "HSE06-D3(BJ)": 5.13}, "dipole_e_Å": 0.55}, {"state": "the surface with 3 CH₃COO on its Sc atom and 3 H on its O atoms", "formula": "Sc₄₈C₆H₁₂O₇₈", "other_starts_relaxed_by_dft_lie_higher_by_eV": [0.34, 0.86, 1.03, 1.04, 1.05], "bonded_neighbours_Å": {"Sc23": "O101 1.93, O100 2.05, O74 2.07, O124 2.22, O139 2.25, O132 2.34", "H128": "O104 0.96", "H143": "O97 0.96", "H144": "O83 0.96"}, "bonds_that_tie_it_to_the_surface_Å": {"Sc23": [1.93, 2.05, 2.07]}, "ligands'_bonds_to_metal_atoms_Å": ["CH₃COO: O121–Sc27 2.15, O124–Sc23 2.22", "CH₃COO: O129–Sc22 2.26, O132–Sc20 2.27, O132–Sc22 2.42, O132–Sc23 2.34", "CH₃COO: O136–Sc37 2.27, O139–Sc23 2.25, O139–Sc43 2.23"], "rise_from_its_starting_place_Å": 0.1, "bader_charges_e": {"Sc23": 2.09, "O121": -1.31, "O124": -1.3, "O129": -1.27, "O132": -1.34, "O136": -1.26, "O139": -1.34, "sum over the ligands": -2.39}, "gap_eV": {"r²SCAN+rVV10": 3.92, "HSE06-D3(BJ)": 5.07}, "band_edges_from_the_vacuum_eV": {"r²SCAN+rVV10": {"highest_filled": -5.53, "lowest_empty": -1.6}, "HSE06-D3(BJ)": {"highest_filled": -6.19, "lowest_empty": -1.12}}, "dipole_e_Å": 0.82, "positions_Å": "Sc20 17.11 7.74 12.43; Sc22 15.54 10.74 12.76; Sc23 18.85 11.45 12.88; Sc27 17.33 14.16 12.69; Sc37 20.95 7.70 12.73; Sc43 22.70 10.94 12.73; O74 19.30 11.00 10.91; O83 22.80 6.81 13.82; O97 13.71 9.91 13.69; O100 17.02 11.96 12.09; O101 19.24 13.34 12.95; O104 23.96 16.01 13.95; O121 16.83 13.39 14.64; C122 17.53 12.67 15.41; C123 17.33 12.86 16.89; O124 18.36 11.81 15.02; H125 16.27 12.68 17.13; H126 17.95 12.18 17.47; H127 17.55 13.89 17.16; H128 24.10 16.05 14.90; O129 15.97 10.35 14.94; C130 16.98 9.65 14.77; C131 17.57 8.80 15.84; O132 17.53 9.65 13.58; H133 18.19 9.46 16.46; H134 16.78 8.38 16.45; H135 18.20 8.03 15.41; O136 20.90 8.61 14.80; C137 20.89 9.84 14.79; C138 21.12 10.66 16.02; O139 20.72 10.50 13.66; H140 21.97 11.33 15.85; H141 20.25 11.29 16.17; H142 21.30 10.02 16.88; H143 13.72 9.92 14.65; H144 22.70 6.76 14.77"}, {"state": "CH₃COOH", "formula": "C₂H₄O₂", "bonded_neighbours_Å": {"H1": "O2 0.97"}, "bader_charges_e": {"H1": 0.59, "O5": -1.23}}, {"state": "the surface without its Sc atom and with 3 H in its place", "formula": "Sc₄₇H₃O₇₂", "other_starts_relaxed_by_dft_lie_higher_by_eV": [0.06, 0.16], "bonded_neighbours_Å": {"H120": "O99 0.96", "H121": "O100 0.97", "H122": "O103 0.96", "O73": "Sc43 2.01, Sc21 2.04, Sc27 2.10", "O100": "H121 0.97, Sc32 2.12, Sc26 2.12", "O82": "Sc26 2.05, Sc27 2.06, Sc22 2.06", "O99": "H120 0.96, Sc22 2.09, Sc20 2.14", "O103": "H122 0.96, Sc42 2.11, Sc36 2.13"}, "gap_eV": {"r²SCAN+rVV10": 4.08, "HSE06-D3(BJ)": 5.05}, "dipole_e_Å": 0.23, "positions_Å": "O73 19.26 11.00 10.71; O82 16.88 12.12 12.04; O99 17.07 9.59 13.70; O100 19.22 13.31 13.21; O103 20.94 9.84 13.58; H120 17.29 9.48 14.62; H121 19.14 12.40 12.90; H122 20.18 10.25 14.00"}, {"state": "Sc(CH₃COO)₃", "formula": "ScC₆H₉O₆", "bonded_neighbours_Å": {"Sc1": "O19 2.12, O9 2.13, O5 2.13, O12 2.13, O2 2.13, O16 2.13, C17 2.47, C10 2.47, C3 2.47"}, "bader_charges_e": {"Sc1": 2.14, "O2": -1.25, "O5": -1.25, "O9": -1.25, "O12": -1.25, "O16": -1.25, "O19": -1.25}, "homo_lumo_gap_eV": {"r²SCAN+rVV10": 5.47, "HSE06-D3(BJ)": 6.95}, "positions_Å": "Sc1 9.79 8.99 10.34; O2 9.66 7.17 9.23; C3 9.59 7.85 8.16; C4 9.43 7.17 6.84; O5 9.64 9.12 8.22; H6 8.38 7.21 6.57; H7 9.74 6.13 6.90; H8 9.99 7.70 6.07; O9 7.79 9.46 10.86; C10 7.94 8.84 11.96; C11 6.81 8.71 12.92; O12 9.07 8.29 12.21; H13 7.18 8.59 13.94; H14 6.14 9.57 12.84; H15 6.24 7.81 12.66; O16 11.88 8.99 10.76; C17 11.84 10.25 10.88; C18 13.08 11.03 11.17; O19 10.73 10.85 10.73; H20 12.85 11.87 11.82; H21 13.85 10.39 11.60; H22 13.45 11.44 10.23"}, {"state": "H₂O", "formula": "H₂O", "bonded_neighbours_Å": {"H1": "O2 0.96"}, "bader_charges_e": {"H1": 0.57, "O2": -1.14}}]}, "run_times": ["r²SCAN+rVV10 relaxation in our DFT code, with the learned potential PET-MAD choosing the steps, 20 runs (120 to 144 atoms): 40 to 287 s each on 16 vCPUs (AMD EPYC, AMD EPYC 9755, Intel Xeon, Intel Xeon 6975P-C).", "r²SCAN+rVV10 single point in our DFT code, with a search for lower electronic states, 20 runs (120 to 144 atoms): 89 to 345 s each on 16 vCPUs (AMD EPYC, AMD EPYC 9755, Intel Xeon 6975P-C).", "search for low forms with the learned potential PET-MAD and D3(BJ), 9 runs (122 to 144 atoms): 1,616 to 9,476 s each on 16 vCPUs (AMD EPYC, Intel Xeon).", "search for low forms with the learned potential PET-MAD and D3(BJ) (120 atoms): 2,030 s on 32 vCPUs (Intel Xeon).", "rev-vdW-DF2 single point in our DFT code, with a search for lower electronic states, 5 runs (120 to 144 atoms): 44 to 142 s each on 16 vCPUs (AMD EPYC, AMD EPYC 9755, Intel Xeon).", "RPBE single point in our DFT code, with a search for lower electronic states, 5 runs (120 to 144 atoms): 34 to 94 s each on 16 vCPUs (AMD EPYC).", "HSE06-D3(BJ) single point in our DFT code, with a search for lower electronic states (120 atoms): 22 s on one H200.", "ωB97M-V single point in our DFT code, with a search for lower electronic states, 3 runs (120 to 122 atoms): 44 to 60 s each on one H200.", "HSE06-D3(BJ) single point in our DFT code, with a search for lower electronic states, 4 runs (122 to 144 atoms): 22 to 23 s each on one H100.", "ωB97M-V single point in our DFT code, with a search for lower electronic states, 2 runs (136 to 144 atoms): 55 to 78 s each on one H100.", "search for a molecule's low forms with the learned potential OrbMol-v2, 3 runs (3 to 22 atoms): 8 to 68 s each on 8 vCPUs (AMD EPYC, Intel Xeon).", "r²SCAN+rVV10 relaxation of a molecule in our DFT code, with the learned potential OrbMol-v2 choosing the steps, 3 runs (3 to 22 atoms): 14 to 51 s each on 16 vCPUs (AMD EPYC, Intel Xeon).", "r²SCAN+rVV10 single point of a molecule in our DFT code, with a search for lower electronic states, 2 runs (3 to 8 atoms): 32 to 40 s each on 8 vCPUs (AMD EPYC).", "rev-vdW-DF2 single point of a molecule in our DFT code, with a search for lower electronic states, 2 runs (3 to 8 atoms): 18 to 25 s each on 8 vCPUs (AMD EPYC).", "RPBE single point of a molecule in our DFT code, with a search for lower electronic states, 2 runs (3 to 8 atoms): 11 to 12 s each on 8 vCPUs (AMD EPYC).", "HSE06-D3(BJ) single point of a molecule in our DFT code, with a search for lower electronic states, 2 runs (3 to 8 atoms): 20 to 28 s each on 8 vCPUs (AMD EPYC).", "ωB97M-V single point of a molecule in our DFT code, with a search for lower electronic states, 2 runs (3 to 8 atoms): 66 to 117 s each on 8 vCPUs (AMD EPYC).", "r²SCAN+rVV10 single point of a molecule in our DFT code, with a search for lower electronic states (22 atoms): 136 s on 16 vCPUs (Intel Xeon).", "rev-vdW-DF2 single point of a molecule in our DFT code, with a search for lower electronic states (22 atoms): 38 s on 16 vCPUs (AMD EPYC).", "RPBE single point of a molecule in our DFT code, with a search for lower electronic states (22 atoms): 21 s on 16 vCPUs (AMD EPYC).", "HSE06-D3(BJ) single point of a molecule in our DFT code, with a search for lower electronic states (22 atoms): 68 s on 16 vCPUs (AMD EPYC).", "ωB97M-V single point of a molecule in our DFT code, with a search for lower electronic states (22 atoms): 511 s on 16 vCPUs (Intel Xeon).", "r²SCAN+rVV10 single point of the bulk crystal in our DFT code, with a search for lower electronic states (40 atoms): 22 s on 16 vCPUs (AMD EPYC).", "rev-vdW-DF2 single point of the bulk crystal in our DFT code, with a search for lower electronic states (40 atoms): 17 s on 16 vCPUs (AMD EPYC).", "RPBE single point of the bulk crystal in our DFT code, with a search for lower electronic states (40 atoms): 10 s on 16 vCPUs (AMD EPYC).", "HSE06-D3(BJ) single point of the bulk crystal in our DFT code, with a search for lower electronic states (40 atoms): 30 s on one H200.", "ωB97M-V single point of the bulk crystal in our DFT code, with a search for lower electronic states (40 atoms): 59 s on one H100."]}